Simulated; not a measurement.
{"formula": "Eu2NiO4", "space_group": "I4/mmm", "property": "band gap", "method": {"name": "HSE06, without phonons or spin–orbit coupling", "program": "dft", "known_error": "In our tests HSE06 left no gap in two magnets that are measured to have one of about 1 eV or more."}, "notes": ["The calculation keeps the crystal's symmetry, so it could miss a gap that needs orbitals or charges to order, or atoms to pair.", "The remaining notes are on the crystal's structure and ground state.", "r²SCAN puts Eu's filled 4f levels too high, which narrows the gap of a compound of divalent Eu or closes it, and its volume can be 5% too small. It also binds trivalent Eu too weakly, by about 0.6 eV for each Eu atom beyond its usual error, in our test against measurement.", "r²SCAN+U can choose the wrong magnetic order, or give one to a crystal that really has none."], "caution": "Some of these results are doubtful; see the notes after them.", "values": {"band_gap_eV": 0.0, "sizes_of_the_largest_moments_within_atomic_spheres_μB": {"Eu": 6.03, "Ni": 1.47, "O": 0.11}}, "structure": {"cell": {"a": 3.748, "c": 12.29}, "sites": [["Eu", "4e", 0, 0, 0.3601], ["Ni", "2a", 0, 0, 0], ["O", "4c", 0, 0.5, 0], ["O", "4e", 0, 0, 0.1736]], "relaxed_in": "r²SCAN+U (U = 2.4 eV on Ni)", "starting_structure": "a calculated one from the Alexandria database"}, "ground_state": {"method": "r²SCAN+U", "program": "dft", "energy_above_hull_meV_per_atom": 68, "band_gap_eV": 0.0, "magnetic_order": "ferrimagnetic"}, "notes_on_the_results": {"notes": ["It isn't counted as a half-metal in HSE06: the majority spin has a gap of 1.64 eV, but the Fermi level lies at or beyond its upper edge.", "HSE06's run for the gap ends with other moments than the ground state's: the net moment per formula unit goes from 11.20 to 10.65 μB.", "The remaining notes are on the crystal's structure and ground state.", "Another structure of this formula, one from the Materials Project in space group Cmce, lies 12 meV per atom below the crystal.", "Its Eu has a moment of about 6 μB, which marks it as trivalent, or nearly so. The real trivalent ion has no moment in its ground state, since its orbital moment, which is left out here, cancels its spin. r²SCAN+U also puts its one empty majority-spin 4f level at or just above the Fermi level, which closes any real gap or makes it far too narrow.", "The crystal comes out as a metal with its U, which suits insulators: a U favours moments, and an order of charges or orbitals that would open a gap can be missed."]}, "run_times": {"this_property": ["HSE06 single point with band energies, 2 runs (7 atoms, 147 k-points, bands at 12 k-points, spin-polarised): 29 to 45 s each on 16 vCPUs (Intel Xeon).", "PBEsol+U single point, 2 runs (7 atoms, 32 k-points, spin-polarised): 8 to 18 s each on 4 vCPUs (Intel Xeon).", "PBEsol+U search for the lowest filling of the orbitals (7 atoms, 32 k-points, spin-polarised, light settings): 42 s on 4 vCPUs (Intel Xeon).", "Together these used 24 vCPU-minutes."]}}